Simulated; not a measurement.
{"formula": "Ge2Br3F", "space_group": "C2/m", "property": "Bader charges", "method": {"name": "r²SCAN+rVV10, with Bader's analysis of the density", "program": "our DFT code", "known_error": "In our tests on over 100 crystals, our DFT code's and VASP's mean charges of an element differed by 0.01 e in the median, and by about 0.3 e at most, in perchlorates, where our DFT code's match a calculation with all the electrons."}, "notes": ["Sites are numbered by element in the order of the structure's list, and are given only where an element's atoms differ by 0.05 e or more.", "A Bader charge is not an oxidation state: in a salt it's usually smaller, and in an alloy it also counts how the atoms share the space.", "Our own script averages the atoms' charges, and gives any maximum of the density on a bond between two like atoms of a non-metal or metalloid to those atoms.", "The remaining notes are on the crystal's structure and ground state.", "The gap of a halide in r²SCAN+rVV10 is typically 25 to 35% too narrow, by our tests."], "caution": "The crystal's structure or ground state is in some doubt; see the notes after the results.", "values": {"mean_charges_e": {"Ge": 1.14, "Br": -0.51, "F": -0.77}, "charges_of_unlike_sites_e": {"Ge1": 1.09, "Ge2": 1.2}, "mean_basin_volumes_Å3": {"Ge": 19.8, "Br": 36.3, "F": 14.9}}, "structure": {"cell": {"a": 21.256, "b": 3.927, "c": 8.977, "beta": 112.41}, "sites": [["Ge", "4i", 0.0966, 0, 0.3282], ["Ge", "4i", 0.3603, 0, 1.0118], ["Br", "4i", 0.0294, 0, 0.8093], ["Br", "4i", 0.2218, 0, 0.1596], ["Br", "4i", 0.403, 0, 0.4744], ["F", "4i", 0.4013, 0, 0.8652]], "relaxed_in": "r²SCAN+rVV10", "starting_structure": "a calculated one from the Alexandria database"}, "ground_state": {"method": "r²SCAN+rVV10", "program": "our DFT code", "energy_above_hull_meV_per_atom": 72, "magnetic_order": "none"}, "notes_on_the_results": {"notes": ["The basins leave out 6% of the cell, where the density is under 0.001 electrons per bohr³.", "The remaining notes are on the crystal's structure and ground state.", "The crystal's relaxation moved far from the starting structure."]}, "run_times": {"this_property": ["Our DFT code, r²SCAN+rVV10 single point with Bader charges (12 atoms, 120 k-points): 13 s on 16 vCPUs (Intel Xeon)."]}}